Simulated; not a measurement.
{"material": "amorphous Si₀.₉B₀.₁O₀.₇₈N₀.₇₈ on 4H-SiC", "family": "amorphous insulators on GaN and silicon carbide", "design": {"channel": "4H-SiC", "host": "Si", "guest": "B", "share": 0.1, "nitrogen": 0.5}, "what": "one cell of amorphous Si₀.₉B₀.₁O₀.₇₈N₀.₇₈", "formula": "B5N39O39Si45", "method": "Quenched from the melt with the learned potential PET-MAD, which also gave the vibrations, and relaxed with its cell in r²SCAN (our DFT code). The gap with vibrations is from one snapshot, so its difference from the gap at rest is noisy. A gap is at Γ. It passes over one filled level for every 20 anions, and up to as many empty ones that are spread over fewer than ten atoms. The optical permittivity is from r²SCAN in VASP.", "check_against_measurements": {"summary": "Barriers for holes were compared with 18 photoemission values from three groups, mostly of simple oxides on GaN. A change of insulator within one group's values was 0.63 eV off, against 1.03 eV for predicting no change, but among the metal oxides alone it was hardly better than predicting no change. Barriers for electrons failed the same check (1.6 eV off, no better than no change), and oxynitrides, the interface's own dipole and the other properties are unchecked.", "properties": {"barrier for holes": {"bar": "missed, with an error in a change of 0.63 eV, where 0.5 was allowed and predicting no change gives 1.03", "least_change_taken_as_resolved": "0.65 eV"}}, "failed": {"barrier for electrons": "an error in a change of 1.63 eV, against a bar of 0.50 and 1.60 for predicting no change"}}, "known_limit": "Against 12 measured cases on GaN and SiC, ten of this method's conduction edges were within about 0.8 eV, as often high as low. MgO's was about 3 eV too low, and that of an oxide of Al and Ti 1.5 eV too high. So a change in the barrier for electrons between insulators was no better than predicting none.", "caveats": ["By our own rule, a cell is partly crystallised if its cations' strongest Bragg peak is over half a perfect crystal's. Glassy ones have 0.15 to 0.4 of it, and some lie between.", "The hybrid's gaps of these glasses can miss those of real films by about 2 eV either way. Silica's is 9.9 eV against a measured 8.9 (Afanas'ev and Stesmans, 2000), and MgO's barriers on GaN are 2.3 eV for holes and 0.1 for electrons, against a measured 1.2 and 2.8 (Supardan and colleagues, 2019)."], "quench_ps": 13.8, "partly_crystallised": false, "density_g_cm3": 2.365, "optical_permittivity_zz": 2.827, "gap_ev": {"r2scan": 4.018, "hse06": 4.908, "dielectric_dependent_pbe0": 6.584, "dielectric_dependent_pbe0_with_vibrations": 5.931}, "cations": {"B": {"anions_around": 2.6, "median_bond_angstrom": 1.398}, "Si": {"anions_around": 4.0, "median_bond_angstrom": 1.694}}, "largest_force_left_ev_angstrom": 0.055, "structure_from_learned_potential": {"lattice_angstrom": [[12.062, 0.0, 0.0], [0.0, 12.062, 0.0], [0.0, 0.0, 12.062]], "sites_fractional": [["N", 0.6587, 0.767, 0.3564], ["O", 0.3633, 0.8787, 0.3223], ["O", 0.7807, 0.0927, 0.6071], ["O", 0.9298, 0.7746, 0.9133], ["Si", 0.9576, 0.5304, 0.3659], ["O", 0.7672, 0.458, 0.1803], ["O", 0.6074, 0.1939, 0.5453], ["Si", 0.6012, 0.3154, 0.4873], ["Si", 0.851, 0.5592, 0.1415], ["O", 0.1266, 0.6575, 0.6092], ["O", 0.0142, 0.2094, 0.2719], ["N", 0.3067, 0.9953, 0.5111], ["Si", 0.6653, 0.6688, 0.4647], ["B", 0.0308, 0.2115, 0.1593], ["N", 0.0188, 0.3542, 0.9022], ["Si", 0.3196, 0.4091, 0.9252], ["N", 0.1295, 0.2298, 0.0923], ["N", 0.2857, 0.7613, 0.4762], ["N", 0.2566, 0.83, 0.6818], ["Si", 0.0319, 0.1701, 0.4014], ["N", 0.2914, 0.2422, 0.4619], ["Si", 0.8357, 0.8054, 0.6307], ["N", 0.8897, 0.415, 0.4132], ["Si", 0.5509, 0.4907, 0.9045], ["O", 0.736, 0.5634, 0.4134], ["Si", 0.6563, 0.6925, 0.0365], ["B", 0.464, 0.4305, 0.0992], ["O", 0.9336, 0.7038, 0.6569], ["Si", 0.3569, 0.3726, 0.4667], ["N", 0.1303, 0.6786, 0.9973], ["O", 0.7129, 0.9828, 0.432], ["Si", 0.373, 0.8797, 0.4549], ["Si", 0.8789, 0.6211, 0.561], ["O", 0.3852, 0.4677, 0.1702], ["N", 0.951, 0.5018, 0.6074], ["O", 0.3076, 0.6612, 0.8571], ["O", 0.1431, 0.0943, 0.4033], ["B", 0.2171, 0.7417, 0.3855], ["Si", 0.2546, 0.9671, 0.6376], ["O", 0.5336, 0.6269, 0.4695], ["O", 0.9186, 0.0995, 0.4377], ["N", 0.2959, 0.2685, 0.9273], ["O", 0.5795, 0.0556, 0.7211], ["Si", 0.0373, 0.2401, 0.9725], ["O", 0.8119, 0.4148, 0.8375], ["Si", 0.612, 0.9042, 0.3886], ["O", 0.7878, 0.8376, 0.7546], ["N", 0.8843, 0.9006, 0.5516], ["N", 0.4102, 0.9097, 0.1259], ["Si", 0.2176, 0.1718, 0.9981], ["N", 0.0619, 0.2822, 0.4983], ["Si", 0.4209, 0.9831, 0.253], ["O", 0.6917, 0.3978, 0.5473], ["Si", 0.193, 0.2862, 0.5599], ["O", 0.5556, 0.9639, 0.283], ["Si", 0.805, 0.7579, 0.8587], ["Si", 0.3455, 0.8525, 0.7888], ["O", 0.4794, 0.3542, 0.5162], ["N", 0.9379, 0.207, 0.0766], ["O", 0.3863, 0.4787, 0.3832], ["N", 0.2024, 0.4851, 0.9589], ["N", 0.4416, 0.4506, 0.9839], ["N", 0.3392, 0.6092, 0.6563], ["N", 0.26, 0.4143, 0.5599], ["Si", 0.0479, 0.5749, 0.6857], ["Si", 0.102, 0.1377, 0.7585], ["O", 0.4203, 0.1879, 0.7612], ["N", 0.7471, 0.251, 0.9816], ["Si", 0.6411, 0.4318, 0.2326], ["Si", 0.7244, 0.3122, 0.8604], ["N", 0.3456, 0.6899, 0.0721], ["N", 0.9009, 0.5718, 0.0098], ["N", 0.0003, 0.5721, 0.8323], ["Si", 0.3685, 0.9652, 0.0034], ["Si", 0.0962, 0.4547, 0.8607], ["O", 0.6083, 0.3815, 0.8575], ["Si", 0.2763, 0.4804, 0.6808], ["Si", 0.6406, 0.6882, 0.2405], ["Si", 0.471, 0.5808, 0.355], ["N", 0.1155, 0.1392, 0.9016], ["O", 0.5599, 0.3818, 0.1368], ["O", 0.5088, 0.881, 0.4804], ["N", 0.9703, 0.146, 0.7333], ["Si", 0.4653, 0.0668, 0.7899], ["N", 0.7325, 0.223, 0.7497], ["N", 0.9552, 0.5796, 0.2308], ["Si", 0.3114, 0.2663, 0.783], ["Si", 0.0001, 0.6647, 0.9475], ["O", 0.4566, 0.7782, 0.7686], ["Si", 0.8652, 0.5275, 0.8749], ["Si", 0.2812, 0.1105, 0.4055], ["O", 0.7114, 0.7801, 0.954], ["N", 0.1872, 0.554, 0.1586], ["O", 0.9305, 0.6405, 0.4392], ["Si", 0.8318, 0.0115, 0.4984], ["N", 0.3621, 0.0966, 0.2961], ["N", 0.6562, 0.3542, 0.3532], ["N", 0.3447, 0.406, 0.7813], ["O", 0.4643, 0.0176, 0.9154], ["N", 0.1455, 0.4824, 0.7313], ["O", 0.7495, 0.6649, 0.1468], ["O", 0.3689, 0.9816, 0.7365], ["N", 0.5692, 0.7461, 0.132], ["N", 0.3018, 0.8635, 0.9237], ["Si", 0.3248, 0.5889, 0.1728], ["B", 0.1701, 0.5643, 0.0405], ["B", 0.8345, 0.2275, 0.0382], ["N", 0.5858, 0.559, 0.2673], ["Si", 0.8597, 0.1943, 0.6843], ["N", 0.2008, 0.233, 0.697], ["O", 0.5139, 0.5723, 0.8048], ["O", 0.7887, 0.628, 0.825], ["O", 0.2918, 0.0682, 0.0366], ["N", 0.7524, 0.6957, 0.5725], ["N", 0.3964, 0.6694, 0.2678], ["O", 0.6284, 0.5723, 0.9847], ["Si", 0.9548, 0.3719, 0.5355], ["Si", 0.2495, 0.7105, 0.6058], ["N", 0.146, 0.724, 0.3075], ["O", 0.0918, 0.5136, 0.3625], ["Si", 0.4296, 0.7686, 0.1556], ["Si", 0.4126, 0.6493, 0.7699], ["Si", 0.2642, 0.7303, 0.9656], ["Si", 0.1006, 0.6033, 0.2575], ["Si", 0.6605, 0.1438, 0.6586], ["Si", 0.751, 0.4311, 0.4302], ["O", 0.1535, 0.0242, 0.698], ["O", 0.8668, 0.2937, 0.5955]]}, "structure_after_r2scan": {"lattice_angstrom": [[12.084, -0.307, 0.099], [-0.307, 11.973, 0.105], [0.099, 0.105, 12.086]], "sites_fractional": [["N", 0.66, 0.773, 0.3552], ["O", 0.3592, 0.8804, 0.3241], ["O", 0.7746, 0.0922, 0.6105], ["O", 0.9446, 0.7738, 0.9067], ["Si", 0.9584, 0.5365, 0.3655], ["O", 0.7651, 0.4605, 0.1813], ["O", 0.6061, 0.1957, 0.5482], ["Si", 0.5992, 0.3187, 0.4912], ["Si", 0.8528, 0.5631, 0.1421], ["O", 0.1281, 0.6516, 0.613], ["O", 0.0129, 0.2151, 0.2718], ["N", 0.3011, 0.9954, 0.5102], ["Si", 0.6712, 0.6693, 0.4621], ["B", 0.0246, 0.2084, 0.1594], ["N", 0.0141, 0.3421, 0.9029], ["Si", 0.3179, 0.4033, 0.927], ["N", 0.1227, 0.2184, 0.0894], ["N", 0.2844, 0.759, 0.4767], ["N", 0.2566, 0.8271, 0.6825], ["Si", 0.0303, 0.1757, 0.4007], ["N", 0.2883, 0.242, 0.4616], ["Si", 0.838, 0.8083, 0.6275], ["N", 0.8881, 0.4177, 0.4142], ["Si", 0.5523, 0.4931, 0.9041], ["O", 0.7404, 0.5686, 0.4043], ["Si", 0.6633, 0.697, 0.0363], ["B", 0.4629, 0.4288, 0.1002], ["O", 0.937, 0.7156, 0.6529], ["Si", 0.3595, 0.3709, 0.4697], ["N", 0.1357, 0.6707, 0.9983], ["O", 0.7073, 0.9912, 0.4321], ["Si", 0.3697, 0.8825, 0.4559], ["Si", 0.8863, 0.6266, 0.5627], ["O", 0.3842, 0.466, 0.1693], ["N", 0.9509, 0.5038, 0.6071], ["O", 0.3128, 0.6574, 0.8591], ["O", 0.1372, 0.0977, 0.4028], ["B", 0.2196, 0.7434, 0.3829], ["Si", 0.2487, 0.9649, 0.6382], ["O", 0.5386, 0.6229, 0.4691], ["O", 0.9117, 0.1102, 0.4369], ["N", 0.2908, 0.2606, 0.9253], ["O", 0.5714, 0.0551, 0.7207], ["Si", 0.0309, 0.2262, 0.972], ["O", 0.8165, 0.4135, 0.836], ["Si", 0.609, 0.9077, 0.3869], ["O", 0.796, 0.8399, 0.7529], ["N", 0.8802, 0.9071, 0.5438], ["N", 0.4124, 0.9118, 0.1256], ["Si", 0.2095, 0.1612, 0.9972], ["N", 0.0609, 0.2869, 0.4976], ["Si", 0.4193, 0.9856, 0.2524], ["O", 0.6928, 0.4028, 0.5485], ["Si", 0.1902, 0.2844, 0.5603], ["O", 0.5531, 0.9678, 0.2823], ["Si", 0.818, 0.76, 0.8561], ["Si", 0.3451, 0.8529, 0.7878], ["O", 0.4788, 0.3541, 0.5234], ["N", 0.9295, 0.1993, 0.0794], ["O", 0.391, 0.474, 0.3813], ["N", 0.201, 0.4761, 0.9618], ["N", 0.4418, 0.4458, 0.9841], ["N", 0.341, 0.6112, 0.6579], ["N", 0.264, 0.4129, 0.562], ["Si", 0.0524, 0.5623, 0.6882], ["Si", 0.0955, 0.1282, 0.7583], ["O", 0.4189, 0.1941, 0.7566], ["N", 0.7424, 0.2531, 0.9863], ["Si", 0.6377, 0.434, 0.2342], ["Si", 0.7225, 0.3123, 0.8633], ["N", 0.3542, 0.6883, 0.0707], ["N", 0.9027, 0.5713, 0.0094], ["N", 0.0048, 0.5681, 0.8322], ["Si", 0.3654, 0.9656, 0.0049], ["Si", 0.0954, 0.4461, 0.864], ["O", 0.6118, 0.3864, 0.8583], ["Si", 0.2776, 0.4785, 0.6823], ["Si", 0.6454, 0.6941, 0.239], ["Si", 0.475, 0.5818, 0.3539], ["N", 0.1074, 0.127, 0.9013], ["O", 0.5563, 0.382, 0.1399], ["O", 0.5045, 0.8828, 0.4795], ["N", 0.9651, 0.137, 0.7326], ["Si", 0.4595, 0.0739, 0.7898], ["N", 0.7302, 0.2206, 0.7551], ["N", 0.9582, 0.5842, 0.2292], ["Si", 0.3079, 0.2645, 0.7816], ["Si", 0.0077, 0.6631, 0.9452], ["O", 0.4573, 0.7856, 0.7649], ["Si", 0.8662, 0.5287, 0.8756], ["Si", 0.2767, 0.1107, 0.4037], ["O", 0.7275, 0.7834, 0.9534], ["N", 0.1899, 0.5503, 0.1593], ["O", 0.9365, 0.6455, 0.4392], ["Si", 0.8252, 0.0174, 0.498], ["N", 0.3597, 0.0976, 0.2948], ["N", 0.6518, 0.3575, 0.3562], ["N", 0.3432, 0.4062, 0.7832], ["O", 0.4583, 0.0291, 0.9167], ["N", 0.1451, 0.4715, 0.7323], ["O", 0.7551, 0.6697, 0.1462], ["O", 0.3618, 0.9866, 0.7382], ["N", 0.5778, 0.753, 0.13], ["N", 0.3048, 0.8604, 0.9238], ["Si", 0.3283, 0.5866, 0.1734], ["B", 0.171, 0.555, 0.0421], ["B", 0.8283, 0.2268, 0.0414], ["N", 0.5872, 0.5623, 0.2649], ["Si", 0.8571, 0.1908, 0.6893], ["N", 0.1976, 0.2274, 0.6968], ["O", 0.5159, 0.5778, 0.8059], ["O", 0.7947, 0.6287, 0.8247], ["O", 0.2803, 0.0582, 0.038], ["N", 0.7571, 0.6926, 0.5703], ["N", 0.4018, 0.6693, 0.267], ["O", 0.6295, 0.5763, 0.9853], ["Si", 0.9532, 0.3739, 0.5345], ["Si", 0.2515, 0.7077, 0.607], ["N", 0.1538, 0.7288, 0.3008], ["O", 0.091, 0.5184, 0.3619], ["Si", 0.4373, 0.7702, 0.1533], ["Si", 0.4163, 0.6521, 0.7694], ["Si", 0.2706, 0.7248, 0.9671], ["Si", 0.1052, 0.6066, 0.2538], ["Si", 0.6578, 0.1453, 0.6602], ["Si", 0.7508, 0.4362, 0.4288], ["O", 0.1462, 0.0156, 0.6981], ["O", 0.867, 0.2926, 0.6005]]}, "run_times": ["r²SCAN and HSE06 on the channel's crystal in our DFT code (8 atoms): 8 s on 16 vCPUs (Intel Xeon).", "melt, quench and vibrations of the glass with PET-MAD, 6 runs (128 atoms): 1,147 to 2,324 s each on 4 vCPUs (AMD EPYC, Intel Xeon).", "r²SCAN relaxation of the glass in our DFT code, 6 runs (128 atoms): 205 to 274 s each on 16 vCPUs (AMD EPYC, Intel Xeon).", "levels of the glass in our DFT code, once with HSE06 and twice with dielectric-dependent PBE0, 6 runs (128 atoms): 194 to 279 s each on 16 vCPUs (AMD EPYC, Intel Xeon).", "melt and quench of the insulator on the channel with PET-MAD, 10 runs (303 atoms): 920 to 2,549 s each on 16 vCPUs (AMD EPYC, Intel Xeon).", "r²SCAN relaxation of the stack in our DFT code, 10 runs (399 atoms): 136 to 517 s each on 16 vCPUs (AMD EPYC, Intel Xeon)."]}